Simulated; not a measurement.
{"formula": "Ba2PdTiO6", "space_group": "Fm-3m", "property": "Bader charges", "method": {"name": "r²SCAN, with Bader's analysis of the density", "program": "our DFT code", "known_error": "In our tests on over 100 crystals, our DFT code's and VASP's mean charges of an element differed by 0.01 e in the median, and by about 0.3 e at most, in perchlorates, where our DFT code's match a calculation with all the electrons."}, "notes": ["A Bader charge is not an oxidation state: in a salt it's usually smaller, and in an alloy it also counts how the atoms share the space.", "Our own script averages the atoms' charges, and gives any maximum of the density on a bond between two like atoms of a non-metal or metalloid to those atoms."], "caution": "The crystal's structure or ground state is in some doubt; see the notes after the results.", "structure": {"cell": {"a": 8.004}, "sites": [["Ba", "8c", 0.25, 0.25, 0.25], ["Pd", "4a", 0, 0, 0], ["Ti", "4b", 0.5, 0.5, 0.5], ["O", "24e", 0.2534, 0, 0]], "relaxed_in": "r²SCAN", "starting_structure": "a calculated one from the Alexandria database"}, "values": {"mean_charges_e": {"Ba": 1.59, "Pd": 1.51, "Ti": 2.28, "O": -1.16}, "mean_basin_volumes_Å3": {"Ba": 20.2, "Pd": 10.7, "Ti": 7.0, "O": 11.7}}, "ground_state": {"method": "r²SCAN", "program": "our DFT code", "energy_above_hull_meV_per_atom": 41, "magnetic_order": "none"}, "notes_on_the_results": {"notes": ["The remaining notes are on the crystal's structure and ground state.", "In our tests on compounds of Rh, Ir, Pd, Pt or Au with oxygen or a halogen, so narrow a gap in r²SCAN was typically 45 to 65% narrower than HSE06's, which may itself be too wide."]}, "run_times": {"this_property": ["Our DFT code, r²SCAN single point with Bader charges (10 atoms, 7×7×7 k-mesh): 7 s on 4 vCPUs (AMD EPYC)."]}}